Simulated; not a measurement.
{"formula": "RaLaNiRuO6", "space_group": "I-4", "property": "Bader charges", "method": {"name": "r²SCAN+U (U = 2.4 eV on Ni), with Bader's analysis of the density", "program": "our DFT code", "known_error": "In our tests on over 100 crystals, our DFT code's and VASP's mean charges of an element differed by 0.01 e in the median, and by about 0.3 e at most, in perchlorates, where our DFT code's match a calculation with all the electrons."}, "notes": ["A Bader charge is not an oxidation state: in a salt it's usually smaller, and in an alloy it also counts how the atoms share the space.", "Our own script averages the atoms' charges, and gives any maximum of the density on a bond between two like atoms of a non-metal or metalloid to those atoms.", "The values leave out spin–orbit coupling.", "The remaining notes are on the crystal's structure and ground state.", "Nearly all the compounds of Ra from which the hull is built are copies of like elements' compounds, so a missing competing phase is likelier than usual.", "The magnetic orders were compared without spin–orbit coupling, which is strong on Ru, and can change which is lowest.", "r²SCAN+U can choose the wrong magnetic order, or give one to a crystal that really has none."], "caution": "The crystal's structure or ground state is in some doubt; see the notes after the results.", "values": {"mean_charges_e": {"Ra": 1.62, "La": 2.18, "Ni": 1.36, "Ru": 2.04, "O": -1.2}, "mean_basin_volumes_Å3": {"Ra": 22.0, "La": 18.4, "Ni": 8.7, "Ru": 9.7, "O": 11.7}}, "structure": {"cell": {"a": 5.628, "c": 8.135}, "sites": [["Ra", "2a", 0, 0, 0], ["La", "2b", 0, 0, 0.5], ["Ni", "2c", 0, 0.5, 0.25], ["Ru", "2d", 0, 0.5, 0.75], ["O", "4f", 0, 0.5, 0.5082], ["O", "8g", 0.2007, 0.2151, 0.73]], "relaxed_in": "r²SCAN+U (U = 2.4 eV on Ni)", "starting_structure": "a guess, made by putting other elements into another crystal's structure, with its cell estimated from like compounds, by learned potentials and a fit to DFT's volumes"}, "ground_state": {"method": "r²SCAN+U", "program": "our DFT code", "energy_above_hull_meV_per_atom": 44, "magnetic_order": "antiferromagnetic"}, "notes_on_the_results": {"notes": ["The remaining notes are on the crystal's structure and ground state.", "A non-collinear magnetic order, of which none was calculated, is likely to be lower.", "In its magnetic order, a distortion shifts atoms by up to 0.02 Å, which is averaged out in the structure that is given.", "The crystal has moments on Ru, which has no U, and in our tests on such compounds the gap in r²SCAN+U was typically a third of HSE06's."]}, "run_times": {"this_property": ["Our DFT code, r²SCAN+U single point with Bader charges (20 atoms, 216 k-points, spin-polarised): 72 s on 16 vCPUs (Intel Xeon)."]}}